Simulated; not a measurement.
{"formula": "TmPt2Si2", "space_group": "I4/mmm", "property": "phonon-limited electrical resistivity", "method": {"name": "An attempt at harmonic phonons and their coupling to the electrons by linear response in r²SCAN, without spin–orbit coupling, and then at the Boltzmann equation, whose result our own script scales to the converged plasma energy", "program": "our DFT code", "known_error": "In our tests, several metals that have been made had an imaginary phonon in PBEsol, and of the 48 that didn't, three had one in r²SCAN."}, "notes": ["Our DFT code relaxed the crystal again in r²SCAN, where its volume is the same. Linear response gave its harmonic phonons and their coupling to the electrons, on a mesh that stands for a supercell 12 Å wide. The electrons' smearing of 0.4 eV, with which the phonons were calculated, can hide a weak charge-density wave. For the sums over the Fermi surface, the phonons and their coupling were interpolated onto a much denser mesh.", "The 4f moments of Tm, which would scatter the carriers too, are left out. Spin–orbit coupling is left out, which may matter with Pt.", "The remaining notes are on the crystal's structure and ground state.", "A real form can lie above another if it is made at high pressure or temperature. DFT can also misrank two forms, as r²SCAN puts rutile above anatase, and hcp Co above bcc.", "Tm is calculated as trivalent, with its 4f electrons held in the core, so their moment and levels are left out. Its PAW file is pslibrary's, regenerated with an added f projector that was set by agreement with VASP.", "The ground state's values with spin–orbit coupling are our DFT code's without it, plus the changes that VASP finds in r²SCAN, since our DFT code can't add it with our PAW files that hold 4f electrons in the core."], "caution": "Some of these results are doubtful; see the notes after them.", "values": {"resistivity_300K_microohm_cm": null}, "structure": {"cell": {"a": 4.147, "c": 9.767}, "sites": [["Tm", "2a", 0, 0, 0], ["Pt", "4d", 0, 0.5, 0.25], ["Si", "4e", 0, 0, 0.3825]], "relaxed_in": "r²SCAN", "starting_structure": "a measured one from the Crystallography Open Database"}, "ground_state": {"method": "r²SCAN", "program": "our DFT code", "energy_above_hull_meV_per_atom": 65, "magnetic_order_without_4f_moments": "none"}, "notes_on_the_results": {"notes": ["No value is given. In r²SCAN it has an imaginary harmonic phonon, of 2.7i meV at q = (0.25, 0, 0.5) in the reciprocal axes of the cell that is given. The crystal may distort, or be held by its atoms' own motion, or the functional may be wrong. A mode this small can also come from too few k-points. In that phonon, Pt has 58% of the atoms' mean square displacement and Si 37%. That displacement is 100% in the plane of a and b. Of the mean square motion between Pt and its nearest neighbours (Si), 6% is along the bonds and the rest across them. There were 2 runs, in which the phonons' mesh, the k-points and the Fermi surface's mesh stood for supercells of the following widths. At 12, 35 and 117 Å, some phonons came out imaginary between the calculated wavevectors, and λ was 1.14. At 15, 46 and 122 Å, a calculated phonon was imaginary, at 2.7i meV. The last run that gave numbers is the one at 12, 35 and 117 Å.", "The run's numbers follow all the same. They may be far off.", "By the Boltzmann equation, phonons give a perfect crystal 41.8 μΩ cm at 300 K, as the inverse of its mean conductivity. It is 57.7 in the plane of a and b, and 26.9 along c.", "Carriers, in r²SCAN: a plasma energy of 5.21 eV, 0.51 states per eV per atom at the Fermi level, and a root mean square speed of 0.59 × 10⁶ m/s. The plasma energy is a root mean square over directions. It is 4.82 in the plane of a and b, and 5.92 along c.", "Scattering: λ = 1.14, and λ_tr = 1.12 with each collision counted by how much it turns the current. Half of λ_tr comes from phonons under 6.5 meV. The lifetime, by Drude's formula, is 4.31 fs.", "In μΩ cm, the resistivity is 1207 λ_tr over the square of the plasma energy in eV, times 0.98 for how fully 300 K excites the phonons, and times 0.86 for the rest: the current favours the states that scatter least, and the bands change within kT of the Fermi level. With only the temperature and the phonons' excitation changed, as in Ziman's formula, it rises by 0.346% per K at 300 K, and falls to 9.24 μΩ cm at 77 K, where that formula errs high. Half of the resistivity at 77 K comes from phonons under 6.1 meV.", "The mean free path, weighted by the current, is 3.63 nm. A square wire 8 nm wide along c, the best of three directions at right angles, would have 35.5 μΩ cm, if its walls scatter every electron diffusely. Wires in other directions may differ: in our two tests on cubic metals, they gave up to 7% more in NiAl, and about twice as much in ReO₃.", "By Drude's formula, the resistivity is scaled from the plasma energy on the Fermi surface's mesh to the converged one. The mean free path isn't scaled, and its change with the mesh isn't given. With an eighth of the points on the mesh for the Fermi surface, the resistivity comes out within 1%, and the wire's differs by 1%. The full mesh's density of states is within 3% of the converged one. These numbers are from the run at 12, 35 and 117 Å. At q = (0.5, 0, 0.5) in the reciprocal axes of the cell that is given, where a distortion would double the primitive cell, the phonons are merely interpolated, so an instability there could be missed. The usual correction of the interpolated phonons, from a finer mesh of k-points, couldn't be had, so they are interpolated plainly, which can put λ a fifth or more off.", "The remaining notes are on the crystal's structure and ground state.", "The crystal lies 65 meV per atom above another structure of this formula, one built by analogy with a form of ErPt₂Si₂, in space group P4/nmm."]}, "run_times": {"this_property": ["Our DFT code, r²SCAN single point, 2 runs (5 atoms): 5 s (128 k-points) and 14 s (1,125 k-points) on 4 vCPUs (Intel Xeon).", "Our DFT code, r²SCAN relaxation (5 atoms, 512 k-points, 3 steps): 10 s on 4 vCPUs (Intel Xeon).", "Our DFT code, r²SCAN DFPT electron–phonon coupling with its ground state, Boltzmann resistivity and Eliashberg equations (5 atoms, 432 k-points, 16-point q-mesh, 16,000-point fine k- and q-mesh): 48 min on 16 vCPUs (Intel Xeon).", "Our DFT code, r²SCAN DFPT electron–phonon coupling with its ground state, Boltzmann resistivity and Eliashberg equations, stopped early after an imaginary phonon (5 atoms, 864 k-points, 32-point q-mesh): 2.3 min on 60 vCPUs (Intel Xeon).", "Together these used 15 vCPU-hours."]}}